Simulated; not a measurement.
{"formula": "ZnSc6S4", "space_group": "Cmcm", "property": "relaxed structure and formation energy", "method": {"name": "r²SCAN", "program": "dft", "known_error": "On compounds other than oxides and halides in our tests, it missed measured formation enthalpies by 0.06 eV per atom and volumes by 1.6% on average. Its competing phases and elements may have used any of our builds. Put on one zero, their energies agreed within 0.13 meV per atom in nine of ten, but about one magnetic run in fifty ended in another state."}, "notes": ["A learned potential took the relaxation's first steps, and DFT finished it. No distortion of lower symmetry was looked for, except any that an order of spins or orbitals brings, so the crystal may be unstable against one.", "The hull is built from a list of measured and predicted phases of these elements, in the same method. Most of those were relaxed by a learned potential and then loosely by DFT, which in a few left the potential's cell as it was.", "In our tests the cohesive energies of 22 transition metals missed by 0.4 eV per atom on average, and a compound carries its elements' errors in proportion.", "The states at the Fermi level are averaged over about 0.1 eV.", "A label such as Sc1 counts that element's sites, in the structure's order.", "The formation energy is relative to hcp Zn, hcp Sc (ferromagnetic in r²SCAN, unlike the real metal; the moments lower that metal by about 40 meV per Sc atom) and orthorhombic S₈.", "Our list of phases has no other structure of this formula, so none was compared."], "structure": {"cell": {"a": 3.66, "b": 12.106, "c": 18.699}, "sites": [["Zn", "4c", 0, 0.1651, 0.25], ["Sc", "4a", 0, 0, 0], ["Sc", "4c", 0, 0.8392, 0.25], ["Sc", "8f", 0, 0.2735, 0.0872], ["Sc", "8f", 0, 0.4543, 0.6634], ["S", "8f", 0, 0.0892, 0.6234], ["S", "8f", 0, 0.3612, 0.5407]], "relaxed_in": "r²SCAN", "before_relaxation": {"source": "a calculated one from the Alexandria database", "space_group": "Cmcm", "cell": {"a": 3.67, "b": 12.143, "c": 18.72}, "sites": [["Zn", "4c", 0, 0.1627, 0.25], ["Sc", "4a", 0, 0, 0], ["Sc", "4c", 0, 0.8363, 0.25], ["Sc", "8f", 0, 0.274, 0.0856], ["Sc", "8f", 0, 0.4557, 0.6627], ["S", "8f", 0, 0.0901, 0.6239], ["S", "8f", 0, 0.3615, 0.5411]]}}, "values": {"formation_energy_eV_per_atom": -1.633, "energy_above_hull_meV_per_atom": 0, "cohesive_energy_eV_per_atom": 5.04, "band_gap_eV": 0.0, "states_at_fermi_level_per_eV_per_atom": 0.59, "unenhanced_sommerfeld_coefficient_mJ_per_K2_per_mol_of_atoms": 1.4, "density_g_per_cm3": 3.71, "volume_Å3_per_atom": 18.83, "magnetic_order": "none", "dimensions_of_bonding": 3, "is_polar": false, "nearest_neighbours_Å": {"Sc–S": 2.52, "Zn–Sc": 2.79}, "neighbours": {"Zn": "8 Sc (2 at 2.79, 4 at 2.84 and 2 at 3.31 Å)", "Sc1": "6 S (2 at 2.55 and 4 at 2.60 Å) and 12 Sc at 3.60 to 3.69 Å [ScS₆ octahedron]", "Sc2": "2 S at 2.52 Å (140° apart), 2 Zn at 2.79 Å and 10 Sc (4 at 3.50, 4 at 3.64 and 2 at 3.66 Å)", "Sc3": "5 S (2 at 2.56, 2 at 2.60 and 1 at 2.62 Å), 1 Zn at 3.31 Å and 12 Sc at 3.59 to 3.78 Å", "Sc4": "3 S at 2.56 Å, 2 Zn at 2.84 Å and 10 Sc at 3.24 to 3.66 Å", "S1": "6 Sc (1 at 2.52, 1 at 2.55 and 4 at 2.56 Å)", "S2": "6 Sc (1 at 2.56, 4 at 2.60 and 1 at 2.62 Å)"}, "shortest_distances_of_other_pairs_Å": {"Zn–Zn": 3.66}, "lowest_mixture_of_other_formulas": [{"formula": "ScS", "space_group": "P6_3/mmc", "share_of_atoms": 0.727, "formation_energy_eV_per_atom": -2.123, "structure_is_by_analogy": true}, {"formula": "Sc2Zn", "space_group": "Pnma", "share_of_atoms": 0.273, "formation_energy_eV_per_atom": -0.295, "structure_is_from": "OQMD"}], "energy_above_that_mixture_meV_per_atom": -9}, "notes_on_the_results": {"notes": ["Through its 2 to 6 S, each Sc shares edges with 0 to 12 Sc, and corners with 6 to 10 Sc (Sc–S–Sc 87 to 178°). That count leaves out Zn.", "The relaxed crystal is itself among the listed phases, one from Alexandria.", "No lower state came from starting with parallel or opposed spins."]}, "run_times": {"relaxation_and_ground_state": ["The learned potential PET-MAD, first guess at the structure, which DFT may not use (22 atoms): 37 s on 4 vCPUs (AMD EPYC).", "r²SCAN single point, 2 runs (22 atoms): 25 s (80 k-points, light settings) and 36 s (24 k-points, spin-polarised) on 4 vCPUs (AMD EPYC).", "r²SCAN single point, 12 runs: from 14 s (22 atoms, 80 k-points, spin-polarised, light settings) to 56 s (44 atoms, 40 k-points, spin-polarised, light settings) on 16 vCPUs (AMD EPYC), summing to 4.8 min.", "r²SCAN relaxation (22 atoms, 90 k-points, 6 steps): 26 s on 16 vCPUs (AMD EPYC).", "r²SCAN single point with band energies (22 atoms, 216 k-points, bands at 126 k-points): 40 s on 16 vCPUs (AMD EPYC).", "Together these used 1.7 vCPU-hours."]}}